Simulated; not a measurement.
{"formula": "Cu6NbWTe8", "space_group": "P-4m2", "property": "band gap", "method": {"name": "HSE06, without phonons or spin–orbit coupling", "program": "dft", "known_error": "In our tests HSE06 left no gap in two magnets that are measured to have one of about 1 eV or more."}, "notes": ["The calculation keeps the crystal's symmetry, so it could miss a gap that needs orbitals or charges to order, or atoms to pair.", "Spin–orbit coupling, which is left out, can open a gap in a partly filled 4d or 5d shell.", "An atomic sphere holds only a third to three quarters of a 4d or 5d ion's spin.", "The remaining notes are on the crystal's structure and ground state.", "The magnetic orders were compared without spin–orbit coupling, which is strong on W, and can change which is lowest.", "r²SCAN+rVV10 can give a metal moments that are too large, or that the real one lacks, and can choose the wrong order."], "caution": "The crystal's structure or ground state is in some doubt; see the notes after the results.", "structure": {"cell": {"a": 8.283, "c": 5.912}, "sites": [["Cu", "1a", 0, 0, 0], ["Cu", "1b", 0.5, 0.5, 0], ["Cu", "4i", 0.2492, 0.2492, 0.5], ["Nb", "1c", 0.5, 0.5, 0.5], ["W", "1d", 0, 0, 0.5], ["Te", "4j", 0.2572, 0, 0.2419], ["Te", "4k", 0.2384, 0.5, 0.2391]], "relaxed_in": "r²SCAN+rVV10", "starting_structure": "a guess, made by putting other elements into another crystal's structure, and relaxing or resizing it with learned potentials"}, "values": {"band_gap_eV": 0.0, "sizes_of_the_largest_moments_within_atomic_spheres_μB": {"W": 0.58}}, "ground_state": {"method": "r²SCAN+rVV10", "program": "dft", "energy_above_hull_meV_per_atom": 40, "band_gap_eV": 0.0, "band_gap_with_spin_orbit_eV": 0.0, "magnetic_order": "ferromagnetic", "kind_of_order_is_decided_in_this_method": false}, "notes_on_the_results": {"notes": ["It isn't counted as a half-metal in HSE06: the minority spin has a gap of 1.40 eV, but the Fermi level lies at or beyond its upper edge.", "The remaining notes are on the crystal's structure and ground state.", "The magnetic order is undecided, since the lowest states are too close to rank with confidence.", "The ground state's Fermi level lies about 0.4 eV above a gap of about 0.7 eV, with 1 electron between them for every 16 atoms."]}, "run_times": {"this_property": ["HSE06 single point with band energies, 2 runs (16 atoms, 54 k-points, bands at 8 k-points, spin-polarised): 94 s to 4.0 min each on 32 vCPUs.", "PBEsol+U single point, 2 runs (16 atoms, 8 k-points, spin-polarised): 15 to 29 s each on 4 vCPUs (AMD EPYC).", "PBEsol+U search for the lowest filling of the orbitals (16 atoms, 8 k-points, spin-polarised, light settings): 2.4 min on 4 vCPUs (AMD EPYC).", "Together these used 3.2 vCPU-hours."]}}